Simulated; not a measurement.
{"material": "C2/c Ta₂O₅(111) on Fm-3m NiSi₂(111)", "what": "A dielectric film's permittivity, and the inverse capacitance of its ideal interface, calculated in r²SCAN+rVV10", "check_against_measurements": "The interface capacitance from this method failed its check against measurements, so it is only an ideal, abrupt interface's and shouldn't be taken for a real device's. On six measured capacitors it did worse than guessing, being about 60 m²/F too low for two of amorphous Al₂O₃, for which sapphire stood in, and from 7 too low to 9 too high for the others. The permittivities were far better than guessing, but also missed the bars that were set beforehand: the static one through a few crystals with soft modes, and the electronic one narrowly.", "cell": {"method": "Both lattices are from r²SCAN+rVV10 in VASP, and the electrode is strained to fit the film. This is the pair's smallest fit, whose faces needn't be those that would grow. The learned potential PET-MAD, with D3's dispersion, relaxed 32 placings and chose the endings and how the two lie. r²SCAN+rVV10 in our DFT code then relaxed the stack to 0.01 eV/Å, within any symmetry that it nearly had, and with the electrode's last 3 Å held where that potential left it. The DFT runs have no spin. It wasn't searched for unstable modes, and nothing tests whether the two would react.", "film": {"bulk_lattice_lengths_A": [12.798, 4.838, 5.511], "atoms": 98, "thickness_between_outer_atoms_A": 22.5, "plane_at_the_interface_before_relaxing": "2 O"}, "electrode": {"bulk_lattice_lengths_A": [5.375, 5.375, 5.375], "atoms": 48, "thickness_between_outer_atoms_A": 10.9, "plane_at_the_interface_before_relaxing": "4 Si", "strain_in_the_plane": "+4.9% and −4.6%"}, "shortest_distance_across": "1.70 Å, from the electrode's Si to the film's O"}, "warnings": ["This is the B form of Ta₂O₅, which is made under pressure, and not the form of usual films."], "with_frozen_ions": {"method": "r²SCAN+rVV10, with electrons and then holes drawn in by a charged sheet over the film. The ions are frozen.", "program": "our DFT code", "no_value": "The gate changed the filling of the film's own levels by more than our limit, which is 2% of the added carriers, with both electrons and holes. That says nothing of a real stack's leakage, since this functional's gaps are too narrow and the levels may belong to the film's cut faces."}, "bulk_crystal": {"method": "The dielectric response of the film's bulk crystal in r²SCAN+rVV10, along the film's normal, at 0 K and in a fixed cell", "program": "our DFT code", "known_error": "Against measurements, the electronic value was 5% too high on average (41 crystals). The static one was a median of 5% off (43), but up to 60% too high where a mode is soft, and over three times too high in rutile.", "pressure_at_this_lattice_GPa": 0.1, "static_permittivity": 26.0, "electronic_permittivity": 5.01}, "structure": {"about": "As relaxed above. The first 98 atoms are the film's.", "cell_in_the_plane_A": [[6.841, 0.0], [-0.434, 7.32]], "symbols": "O O O Ta O Ta O O Ta O Ta O O O O O O Ta O Ta O O Ta O Ta O O O O O O Ta O Ta O O Ta O Ta O O O O O O Ta O Ta O O Ta O Ta O O O O O O Ta O Ta O O Ta O Ta O O O O O O Ta O Ta O O Ta O Ta O O O O O O Ta O Ta O O Ta O Ta O O O Si Ni Si Si Ni Si Si Ni Si Si Ni Si Si Ni Si Si Ni Si Si Ni Si Si Ni Si Si Ni Si Si Ni Si Si Ni Si Si Ni Si Si Ni Si Si Ni Si Si Ni Si Si Ni Si", "positions_A": "5.43 2.26 40.75; 1.48 2.95 40.61; 0.10 7.46 40.14; 5.49 0.46 39.95; 3.51 0.40 39.98; 5.18 3.89 39.78; 4.95 5.67 40.29; 1.82 5.36 39.31; 1.61 7.15 38.97; 3.71 3.42 38.82; 1.74 3.43 38.96; -0.26 3.95 38.55; 5.61 0.95 38.23; 1.37 1.67 38.05; 0.16 6.52 37.40; 2.72 7.16 37.29; 1.77 4.29 36.78; -0.19 4.82 36.50; 4.72 4.88 36.57; 0.05 1.09 36.56; 6.49 2.84 36.19; 3.61 2.29 36.00; 3.30 4.07 35.59; 5.44 0.28 35.60; 3.54 0.37 35.58; 1.48 0.90 35.27; 0.08 5.36 34.79; 2.68 5.94 34.72; 1.90 3.48 34.08; 4.47 4.06 33.96; 3.52 1.17 33.56; 1.51 1.72 33.26; 6.43 1.79 33.26; 1.32 5.35 33.22; 0.98 7.11 32.80; 4.92 6.52 32.68; 5.03 0.96 32.27; -0.09 4.51 32.24; 4.84 4.59 32.24; 2.81 5.13 31.95; 1.84 2.26 31.54; 4.41 2.83 31.42; 3.63 0.37 30.79; 6.19 0.96 30.66; 4.81 5.39 30.24; 2.79 5.93 29.97; 0.88 6.01 29.95; 3.02 2.25 29.93; 2.69 4.00 29.51; -0.19 3.42 29.38; 6.32 5.18 28.96; 1.62 1.41 28.95; 6.55 1.49 28.93; 4.52 2.03 28.66; 3.12 6.48 28.24; 5.70 7.05 28.11; 4.91 4.59 27.49; 0.63 5.17 27.34; 6.52 2.29 26.93; 4.51 2.83 26.67; 2.60 2.90 26.67; 4.29 6.46 26.65; 4.40 0.90 26.20; 1.52 0.31 26.07; 1.21 2.08 25.65; 2.90 5.62 25.65; 1.00 5.72 25.62; 5.78 6.24 25.36; 4.83 3.38 24.94; 0.56 3.94 24.80; 6.61 1.48 24.19; 2.33 2.10 24.05; 0.93 6.48 23.62; 5.74 7.04 23.42; 3.83 7.09 23.33; 6.02 3.37 23.36; 5.65 5.11 22.89; 2.75 4.52 22.81; 2.44 6.27 22.32; 4.65 2.48 22.36; 2.76 2.58 22.29; 0.63 3.15 21.99; 6.45 0.27 21.67; 2.23 0.83 21.55; 0.96 5.68 20.83; 3.47 6.30 20.63; 2.76 3.47 20.48; 0.70 3.83 20.09; 5.74 3.87 19.58; 0.73 0.19 20.10; 0.74 1.97 19.61; 4.07 1.60 19.52; 3.95 3.45 18.82; 5.69 7.13 19.02; 3.73 7.16 18.99; 1.67 7.12 18.58; 1.79 4.03 18.39; 4.22 5.32 18.23; 2.18 5.28 6.00; -0.05 5.30 6.76; 1.03 7.16 7.50; -0.03 5.33 9.05; 1.05 7.19 9.83; 2.36 5.41 10.63; 1.09 7.23 12.15; 2.41 5.45 12.95; 0.15 5.49 13.69; 2.46 5.51 15.31; 0.20 5.54 15.94; 1.31 7.31 16.87; 2.39 1.62 6.00; 0.17 1.64 6.76; 1.25 3.50 7.50; 0.19 1.67 9.05; 1.27 3.54 9.85; 2.57 1.73 10.61; 1.32 3.58 12.18; 2.61 1.76 12.92; 0.40 1.81 13.73; 2.66 1.78 15.30; 0.48 1.85 16.02; 1.46 3.75 16.74; 5.49 7.11 6.00; 3.26 7.13 6.76; 4.78 1.67 7.50; 3.28 7.16 9.05; 4.79 1.71 9.82; 5.66 7.24 10.60; 4.83 1.74 12.14; 5.70 7.29 12.90; 3.49 7.32 13.75; 5.77 7.36 15.27; 3.57 7.39 16.06; 5.08 1.96 16.83; 5.71 3.45 6.00; 3.48 3.47 6.76; 4.56 5.33 7.50; 3.50 3.50 9.05; 4.58 5.36 9.84; 5.88 3.57 10.61; 4.63 5.41 12.16; 5.93 3.60 12.92; 3.69 3.63 13.68; 5.99 3.63 15.26; 3.72 3.65 15.94; 4.80 5.51 16.62"}, "run_times": ["structure search with the learned potential PET-MAD and D3 (146 atoms): 328 s on 16 vCPUs (AMD EPYC).", "r²SCAN+rVV10 relaxation of the stack in our DFT code (146 atoms): 634 s on 32 vCPUs (AMD EPYC).", "r²SCAN+rVV10 gating of the stack with frozen ions in our DFT code, 2 runs (146 atoms): 577 to 619 s each on 32 vCPUs (AMD EPYC).", "r²SCAN+rVV10 dielectric response of the bulk crystal in our DFT code (14 atoms): 169 s on 16 vCPUs (AMD EPYC)."]}